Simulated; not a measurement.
{"formula": "SrCo(AsO4)(OH)", "space_group": "P2_12_12_1", "property": "magnetic ground state among collinear orders", "method": {"name": "r²SCAN+U (U = 2.3 eV on Co)", "program": "dft", "known_error": "On oxides and halides with a U in our tests, it told rightly whether a magnet has a net moment or is an antiferromagnet in 158 of 184, missed measured ordered moments by 0.3 μB on average, and gave an order to 10 of 11 that really have none. Its competing phases and elements may have used any of our builds. Put on one zero, their energies agreed within 0.13 meV per atom in nine of ten, but about one magnetic run in fifty ended in another state."}, "notes": ["The moments are spins alone, and a site's is that within a sphere whose radius is about 0.4 of its atom's shortest bond.", "In our tests on oxides, the gap in r²SCAN with a U missed measured ones by 0.5 eV on average, and was about as often too wide as too narrow."], "caution": "Some of these results are doubtful; see the notes after them.", "values": {"magnetic_order": "antiferromagnetic", "kind_of_order_is_decided_in_this_method": true, "net_moment_μB_per_formula_unit": 0.0, "site_moments_μB": {"Co": [2.55, -2.55]}, "list_of_orders": [{"order": "spins opposed in none of the Co–Co pairs at 3.03 Å, all at 5.90 Å and half at 6.06 Å", "energy_meV_per_magnetic_atom": -4.3}, {"order": "spins opposed in half of the Co–Co pairs at 3.03 Å, half at 5.90 Å and 3/4 at 6.06 Å", "energy_meV_per_magnetic_atom": -4.2}, {"order": "the ground state's order (spins opposed in all of the Co–Co pairs at 3.03 Å, none at 5.90 Å and none at 6.06 Å)", "energy_meV_per_magnetic_atom": -4.2}, {"order": "spins opposed in half of the Co–Co pairs at 3.03 Å, none at 5.90 Å and all at 6.06 Å", "energy_meV_per_magnetic_atom": -2.5}, {"order": "parallel spins", "energy_meV_per_magnetic_atom": 0}]}, "structure": {"cell": {"a": 6.054, "b": 7.617, "c": 9.223}, "sites": [["Sr", "4a", 0.0264, 0.1358, 0.1675], ["Co", "4a", 0.2434, 0.2582, 0.5062], ["H", "4a", 0.0102, 0.9946, 0.4889], ["As", "4a", 0.0131, 0.6168, 0.6867], ["O", "4a", 0.0033, 0.104, 0.4344], ["O", "4a", 0.0088, 0.9408, 0.9284], ["O", "4a", 0.0673, 0.7876, 0.5751], ["O", "4a", 0.2293, 0.1414, 0.7224], ["O", "4a", 0.2377, 0.6053, 0.797]], "relaxed_in": "r²SCAN+U (U = 2.3 eV on Co)", "starting_structure": "a calculated one from the Materials Project"}, "ground_state": {"method": "r²SCAN+U", "program": "dft", "energy_above_hull_meV_per_atom": 0}, "notes_on_the_results": {"notes": ["By their coarse meshes of k-points, the list's energies can be several meV off.", "Spins are opposed in all of the Co–Co pairs at 3.03 Å. The spins form alternating (100) layers, 3.0 Å apart.", "This is the lowest state found from 15 collinear starts. The list's distances and energies, per Co, are from rougher runs with fewer k-points, on the structure relaxed from parallel spins. With the full k-points, and relaxed only where that promised a gain, this state lies 4.2 meV per Co below parallel spins. Relaxing this order promised next to no gain, so its structure is the one to which the parallel start relaxed. The order that is lowest in the list has no final run to set against this one, so the pattern of the opposed spins is in doubt. The list leaves out further states, from −2.5 up.", "The electrons with a U may settle in several states, and this is the lowest that a search found in this cell."]}}